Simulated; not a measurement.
{"formula": "Ta4Nb7", "space_group": "P-1", "property": "relaxed structure and formation energy", "method": {"name": "r²SCAN", "program": "dft", "known_error": "On alloys and other crystals with few anions or none in our tests, it missed measured formation enthalpies by 0.05 eV per atom and volumes by 1.5% on average. Its competing phases and elements may have used one too. Put on one zero, their energies agreed within 0.13 meV per atom in nine of ten, but about one magnetic run in fifty ended in another state."}, "notes": ["A learned potential took the relaxation's first steps, and DFT finished it. No distortion of lower symmetry was looked for, except any that an order of spins or orbitals brings, so the crystal may be unstable against one.", "The values with spin–orbit coupling rest on a further run, with no atom moved. All the others leave it out.", "The hull is built from a list of measured and predicted phases of these elements, in the same method. Most of those were relaxed by a learned potential and then loosely by DFT, which in a few left the potential's cell as it was.", "In our tests the cohesive energies of 22 transition metals missed by 0.4 eV per atom on average, and a compound carries its elements' errors in proportion.", "The states at the Fermi level are averaged over about 0.1 eV.", "A label such as Ta1 counts that element's sites, in the structure's order.", "The formation energy is relative to bcc Ta and bcc Nb.", "Our list of phases has no other structure of this formula, so none was compared."], "structure": {"cell": {"a": 2.87, "b": 7.194, "c": 9.759, "alpha": 92.16, "beta": 95.65, "gamma": 97.67}, "sites": [["Ta", "2i", 0.0994, 0.8193, 0.4547], ["Ta", "2i", 0.1881, 0.6358, 0.9094], ["Nb", "1a", 0, 0, 0], ["Nb", "2i", 0.2899, 0.4549, 0.3634], ["Nb", "2i", 0.3691, 0.273, 0.8179], ["Nb", "2i", 0.4487, 0.0916, 0.2728]], "relaxed_in": "r²SCAN", "before_relaxation": {"source": "a guess, made by putting other elements into another crystal's structure, and relaxing or resizing it with learned potentials", "space_group": "P-1", "cell": {"a": 2.868, "b": 7.264, "c": 9.78, "alpha": 92.6, "beta": 95.83, "gamma": 97.57}, "sites": [["Ta", "2i", 0.1017, 0.819, 0.4564], ["Ta", "2i", 0.1886, 0.6339, 0.9093], ["Nb", "1a", 0, 0, 0], ["Nb", "2i", 0.2915, 0.4535, 0.3627], ["Nb", "2i", 0.3678, 0.2732, 0.818], ["Nb", "2i", 0.4457, 0.0906, 0.2736]]}}, "values": {"formation_energy_eV_per_atom": -0.001, "energy_above_hull_meV_per_atom": 4, "cohesive_energy_eV_per_atom": 6.99, "band_gap_eV": 0.0, "states_at_fermi_level_per_eV_per_atom": 1.33, "unenhanced_sommerfeld_coefficient_mJ_per_K2_per_mol_of_atoms": 3.14, "density_g_per_cm3": 11.5, "volume_Å3_per_atom": 18.04, "magnetic_order": "none", "formation_energy_with_spin_orbit_eV_per_atom": -0.003, "band_gap_with_spin_orbit_eV": 0.0, "states_at_fermi_level_with_spin_orbit_per_eV_per_atom": 1.34, "dimensions_of_bonding": 3, "is_polar": false, "nearest_neighbours_Å": {"Nb–Nb": 2.83, "Ta–Nb": 2.84}, "neighbours": {"Ta1": "10 Nb (5 at 2.84 to 2.89 and 5 at 3.27 to 3.33 Å) and 4 Ta (1 at 2.86, 2 at 2.87 and 1 at 3.27 Å)", "Ta2": "10 Nb (5 at 2.85 to 2.88 and 5 at 3.27 to 3.33 Å) and 4 Ta (1 at 2.86, 2 at 2.87 and 1 at 3.27 Å)", "Nb1": "10 Nb (6 at 2.85 to 2.87 and 4 at 3.30 to 3.32 Å) and 4 Ta (2 at 2.87 and 2 at 3.30 Å)", "Nb2": "8 Nb (5 at 2.83 to 2.87 and 3 at 3.34 to 3.37 Å) and 6 Ta (3 at 2.87 to 2.89 and 3 at 3.27 to 3.29 Å)", "Nb3": "8 Nb (5 at 2.83 to 2.87 and 3 at 3.30 to 3.34 Å) and 6 Ta (3 at 2.85 to 2.87 and 3 at 3.28 to 3.33 Å)", "Nb4": "8 Nb (5 at 2.84 to 2.87 and 3 at 3.31 to 3.34 Å) and 6 Ta (3 at 2.84 to 2.86 and 3 at 3.30 to 3.33 Å)"}, "lowest_mixture_of_other_formulas": [{"formula": "Ta2Nb3", "space_group": "C2/m", "share_of_atoms": 0.829, "formation_energy_eV_per_atom": -0.005, "structure_is_by_analogy": true}, {"formula": "Ta3Nb13", "space_group": "Amm2", "share_of_atoms": 0.171, "formation_energy_eV_per_atom": -0.003, "structure_is_from": "Alexandria"}], "energy_above_that_mixture_meV_per_atom": 4}, "notes_on_the_results": {"notes": ["The relaxed crystal is itself among the listed phases, one built by analogy with a form of Ta₄Nb₅W₂.", "No lower state came from starting with parallel or opposed spins."]}, "run_times": {"relaxation_and_ground_state": ["The learned potential PET-MAD, first guess at the structure, which DFT may not use (11 atoms): 13 s on 4 vCPUs (AMD EPYC).", "r²SCAN single point (11 atoms, 56 k-points, spin-polarised): 36 s on 4 vCPUs (AMD EPYC).", "r²SCAN single point, 26 runs: from 8 s (11 atoms, 176 k-points, light settings) to 33 s (22 atoms, 96 k-points, spin-polarised, light settings) on 16 vCPUs (AMD EPYC), summing to 7.3 min.", "r²SCAN relaxation, 2 runs (11 atoms, 6 steps): 25 s (208 k-points) and 44 s (510 k-points) on 16 vCPUs (AMD EPYC).", "r²SCAN single point with band energies (11 atoms, 252 k-points, bands at 586 k-points): 26 s on 16 vCPUs (AMD EPYC).", "r²SCAN single point with density of states (11 atoms, 120 k-points, 960-point k-mesh for the density of states): 15 s on 16 vCPUs (AMD EPYC).", "r²SCAN+SOC single point with density of states (11 atoms, 120 k-points, 960-point k-mesh for the density of states): 85 s on 16 vCPUs (AMD EPYC).", "Together these used 2.9 vCPU-hours."]}}